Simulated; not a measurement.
{"formula": "LaBi5O9", "space_group": "Cm", "property": "phonon spectrum", "method": {"name": "harmonic phonons by finite displacements in r²SCAN+rVV10", "program": "Our DFT code for the forces and phonopy 4.13 for the interpolation, with our own scripts for the force constants and sums", "known_error": "In our tests of r²SCAN, 11 of 136 crystals with a measured structure had an imaginary mode, and in 7 crystals whose lowest mode was at 20i to 73i cm⁻¹, VASP's lay within 9 cm⁻¹ of it."}, "notes": ["The force constants are from frozen waves at 6 distinct wavevectors, on a superlattice that is at least 7 Å across. One 10.5 Å across wasn't run, since it might have passed our limits on one calculation's memory, time or number of runs.", "The LO–TO splitting is from Born charges and ε∞ found by perturbation theory in our DFT code with r²SCAN.", "The optical frequencies at Γ are without the shift of the longitudinal modes.", "The zone's boundary is listed only where a wave doubles the cell.", "The dispersion's lines are in the reciprocal axes of the conventional cell, and run from Γ up to the wave that doubles the primitive cell. A point with * is interpolated, which is least sure for the lowest branches, and can make a real mode imaginary. At ζ = 0 the longitudinal modes have their shift for that direction. On a superlattice under 10 Å across, a low mode with * can be off by half or more, as one was in our test of HfVGe.", "A negative frequency is an imaginary one.", "Wavevectors q are in the reciprocal axes of the conventional cell.", "The vibrations are calculated without spin–orbit coupling, which can shift them with such heavy atoms.", "The remaining notes are on the crystal's structure and ground state.", "The gap in r²SCAN+rVV10 is typically 20 to 30% too narrow, by our tests."], "caution": "Some of these results are doubtful; see the notes after them.", "values": {"has_imaginary_modes": true, "most_imaginary_frequency_cm-1": -68, "most_imaginary_at": "q = (1/2, 1/2, 0)", "highest_frequency_cm-1": 630, "optical_frequencies_at_gamma_cm-1": [-62, 45, 51, 51, 63, 68, 80, 81, 96, 97, 108, 116, 117, 130, 154, 163, 166, 178, 195, 219, 222, 246, 248, 277, 284, 305, 319, 324, 345, 355, 367, 377, 390, 410, 416, 424, 435, 460, 474, 504, 552, 611], "highest_longitudinal_frequency_at_gamma_cm-1": 629, "frequencies_at_zone_boundary_cm-1": {"q = (1/2, 1/2, 0)": [-68, -62, 43, 60, 62, 67, 75, 79, 81, 95, 99, 108, 114, 124, 128, 131, 136, 145, 153, 164, 172, 178, 186, 190, 211, 218, 263, 268, 291, 303, 322, 328, 337, 356, 367, 397, 414, 429, 432, 464, 469, 504, 534, 536, 561], "q = (0, 0, 1/2)": [-63, -53, 21, 46, 48, 54, 55, 64, 74, 76, 86, 92, 96, 108, 117, 125, 127, 144, 158, 165, 203, 211, 222, 237, 253, 263, 276, 297, 309, 314, 342, 351, 366, 377, 382, 395, 406, 432, 439, 447, 473, 498, 513, 570, 589], "q = (1, 0, 1/2)": [-61, -29, 30, 39, 43, 55, 57, 66, 68, 69, 88, 95, 100, 103, 117, 122, 132, 152, 157, 163, 173, 212, 222, 241, 249, 271, 274, 286, 309, 320, 330, 349, 371, 378, 379, 394, 404, 426, 433, 437, 463, 520, 543, 563, 589], "q = (1/2, 1/2, 1/2)": [-59, -34, 45, 52, 59, 66, 70, 77, 84, 86, 90, 101, 106, 118, 134, 137, 150, 152, 163, 169, 175, 181, 187, 213, 218, 226, 262, 270, 277, 304, 317, 322, 329, 362, 371, 388, 414, 432, 433, 454, 458, 507, 533, 539, 562], "q = (1, 0, 0)": [-59, 22, 23, 40, 45, 49, 60, 62, 71, 76, 81, 91, 97, 107, 110, 134, 142, 162, 169, 177, 178, 197, 200, 242, 255, 270, 280, 299, 308, 326, 329, 345, 346, 356, 381, 394, 410, 420, 424, 435, 459, 514, 547, 574, 630]}, "dispersion_cm-1": {"(ζ, 0, 0)": {"ζ = 0": [-62, 0, 0, 0, 45, 51, 57, 63, 68, 80, 90, 97, 97, 110, 117, 130, 142, 163, 165, 167, 179, 198, 219, 245, 246, 272, 280, 293, 314, 319, 325, 345, 355, 367, 377, 392, 413, 416, 424, 435, 461, 504, 551, 574, 630], "ζ = 1/2*": [-60, 15, 15, 31, 43, 48, 58, 62, 69, 79, 89, 92, 97, 108, 114, 132, 143, 163, 168, 169, 179, 200, 209, 243, 251, 271, 280, 295, 310, 322, 328, 345, 350, 362, 380, 393, 411, 419, 424, 435, 460, 509, 549, 574, 630], "ζ = 1": [-59, 22, 23, 40, 45, 49, 60, 62, 71, 76, 81, 91, 97, 107, 110, 134, 142, 162, 169, 177, 178, 197, 200, 242, 255, 270, 280, 299, 308, 326, 329, 345, 346, 356, 381, 394, 410, 420, 424, 435, 459, 514, 547, 574, 630]}, "(0, ζ, 0)": {"ζ = 0": [0, 0, 0, 14, 47, 51, 51, 64, 74, 80, 81, 95, 101, 108, 116, 130, 154, 162, 166, 178, 195, 199, 221, 222, 248, 277, 284, 293, 305, 324, 337, 350, 355, 377, 390, 410, 416, 421, 424, 460, 474, 502, 504, 552, 611], "ζ = 1/2*": [-68, -62, 42, 60, 63, 68, 74, 78, 81, 95, 99, 108, 114, 123, 127, 132, 136, 146, 152, 164, 172, 179, 186, 189, 211, 219, 262, 268, 291, 303, 321, 330, 337, 355, 367, 397, 414, 429, 432, 466, 467, 504, 534, 536, 561], "ζ = 1": [-59, 22, 23, 40, 45, 49, 60, 62, 71, 76, 81, 91, 97, 107, 110, 134, 142, 162, 169, 177, 178, 197, 200, 242, 255, 270, 280, 299, 308, 326, 329, 345, 346, 356, 381, 394, 410, 420, 424, 435, 459, 514, 547, 574, 630]}, "(0, 0, ζ)": {"ζ = 0": [-62, 0, 0, 0, 45, 51, 52, 63, 68, 80, 88, 97, 97, 111, 117, 118, 130, 162, 163, 167, 194, 198, 219, 234, 246, 271, 282, 299, 319, 322, 345, 346, 367, 377, 386, 410, 413, 416, 435, 447, 467, 493, 515, 553, 611], "ζ = 1/4*": [-63, 7, 14, 35, 46, 47, 60, 66, 66, 76, 80, 94, 97, 108, 116, 125, 132, 152, 164, 177, 186, 204, 217, 240, 254, 256, 274, 305, 316, 316, 343, 355, 360, 377, 382, 404, 407, 432, 434, 447, 470, 495, 515, 559, 602], "ζ = 1/2": [-63, -53, 21, 46, 48, 54, 55, 64, 74, 76, 86, 92, 96, 108, 117, 125, 127, 144, 158, 165, 203, 211, 222, 237, 253, 263, 276, 297, 309, 314, 342, 351, 366, 377, 382, 395, 406, 432, 439, 447, 473, 498, 513, 570, 589]}}, "density_of_states": {"bin_width_cm-1": 40, "percent_of_modes": [3, 13, 12, 10, 8, 6, 6, 5, 7, 6, 7, 4, 3, 4, 2, 0], "percent_imaginary": 2.9}, "mean_frequency_cm-1": null, "zero_point_energy_meV_per_atom": null, "vibrational_entropy_J_per_K_mol_atoms": null, "isochoric_heat_capacity_J_per_K_mol_atoms": null}, "structure": {"cell": {"a": 18.473, "b": 3.961, "c": 6.846, "beta": 98.03}, "sites": [["La", "2a", 0, 0, 0], ["Bi", "2a", 0.1599, 0, 0.4016], ["Bi", "2a", 0.3272, 0, 0.0728], ["Bi", "2a", 0.4803, 0, 0.4946], ["Bi", "2a", 0.6643, 0, 0.8846], ["Bi", "2a", 0.8245, 0, 0.6166], ["O", "2a", 0.0476, 0, 0.3578], ["O", "2a", 0.1445, 0, 0.057], ["O", "2a", 0.2649, 0, 0.7663], ["O", "2a", 0.3588, 0, 0.4563], ["O", "2a", 0.4444, 0, 0.1355], ["O", "2a", 0.5501, 0, 0.8433], ["O", "2a", 0.6513, 0, 0.5548], ["O", "2a", 0.8562, 0, 0.9504], ["O", "2a", 0.9434, 0, 0.651]], "relaxed_in": "r²SCAN+rVV10", "starting_structure": "a calculated one from the Materials Project"}, "ground_state": {"method": "r²SCAN+rVV10", "program": "our DFT code", "energy_above_hull_meV_per_atom": 73, "magnetic_order": "none"}, "notes_on_the_results": {"notes": ["There are imaginary modes at 6 of the 6 wavevectors that were calculated. The lowest calculated mode is 68i cm⁻¹ at q = (1/2, 1/2, 0). It has 52% of its kinetic energy on O and 47% on Bi. O moves furthest. So the crystal would distort at 0 K, unless zero-point motion prevents it. Heat can make such a structure stable, which harmonic phonons can't show.", "The sums over the modes don't count as values, since they need every mode to be real. With every imaginary mode, which is 2.9% of all, taken as a real one of the same size, the sums over the zone give a mean frequency of 241 cm⁻¹, a zero-point energy of 44.8 meV per atom, and at 298 K an entropy of 30.0 and a heat capacity of 21.6 J/(K·mol of atoms).", "The remaining notes are on the crystal's structure and ground state.", "The crystal's relaxation moved far from the starting structure."]}, "run_times": {"this_property": ["Our DFT code, r²SCAN+rVV10 single point, 245 runs: from 12 s (15 atoms, 120 k-points) to 39 s (30 atoms, 60 k-points) on 16 vCPUs (AMD EPYC), summing to 1.8 h.", "Our DFT code, r²SCAN DFPT permittivity and Born charges with their ground state (15 atoms, 135 k-points, further k-points of its own for the field's response): 4 s on one H100 GPU.", "phonopy, phonon spectrum and thermal properties from given force constants (15 atoms): 7 s on 4 vCPUs (Intel Xeon).", "phonopy, phonon density of states from given force constants (15 atoms): 4 s on 4 vCPUs (Intel Xeon).", "phonopy, phonon dispersion from given force constants (15 atoms): 2 s on 4 vCPUs (Intel Xeon).", "Together these used 29 vCPU-hours and 4 s of an H100."]}}